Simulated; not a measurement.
{"formula": "Tl2VCl6", "space_group": "I4/mmm", "property": "band gap", "method": {"name": "HSE06, without phonons or spin–orbit coupling", "program": "dft", "known_error": "In our tests on 44 magnetic insulators of 3d metals, HSE06 missed the measured gap, mostly an edge of absorption, by 0.7 eV on average, and was usually too wide."}, "notes": ["Those differ slightly, which adds to the error of any difference between the runs, and can by itself fail a check.", "Spin–orbit coupling, which is left out, may narrow this gap.", "In our tests on 202 insulators with thallium, it took 0.15 eV off the gap in the median, and up to 1.0.", "HSE06 can hold up moments and open a false gap in a compound that is really a metal, as many with one d electron or a mixed valence are.", "HSE06 with spin–orbit coupling isn't set up here for magnets.", "The remaining notes are on the crystal's structure and ground state.", "r²SCAN+U+rVV10 can choose the wrong magnetic order, or give one to a crystal that really has none.", "A U can give moments to a compound with one d electron that really has none, as it does the metal SrVO₃, and VO₂, whose ions really pair."], "caution": "The crystal's structure or ground state is in some doubt; see the notes after the results.", "structure": {"cell": {"a": 6.87, "c": 9.522}, "sites": [["Tl", "4d", 0, 0.5, 0.25], ["V", "2a", 0, 0, 0], ["Cl", "4e", 0, 0, 0.2412], ["Cl", "8h", 0.2387, 0.2387, 0]], "relaxed_in": "r²SCAN+U+rVV10 (U = 1 eV on V)", "starting_structure": "a calculated one from the Alexandria database"}, "values": {"band_gap_eV": 1.82, "gap_type": null, "least_direct_gap_eV": null, "band_gap_with_spin_orbit_eV": null, "sizes_of_the_largest_moments_within_atomic_spheres_μB": {"V": 0.95}}, "ground_state": {"method": "r²SCAN+U+rVV10", "program": "dft", "energy_above_hull_meV_per_atom": 0, "band_gap_eV": 0.8, "band_gap_with_spin_orbit_eV": null, "magnetic_order": "ferromagnetic", "kind_of_order_is_decided_in_this_method": false}, "notes_on_the_results": {"notes": ["Whether the gap is direct is left open, since the calculated cell, of 18 atoms, is nearly 2 copies of a smaller one, whose bands it folds together.", "The remaining notes are on the crystal's structure and ground state.", "The crystal's relaxation began in space group P2_1/c with 18 atoms in the primitive cell, and ended within 0.03 Å of the higher symmetry of space group I4/mmm.", "The magnetic order is undecided, since the lowest states are too close to rank with confidence.", "The gap depends on the order: in r²SCAN+U+rVV10 and on the same k-points, another state, with opposed spins and no net moment, has a gap that is 0.19 eV wider.", "The bands, in both functionals, are those of the cell of 18 atoms that gives the energy. It is made of copies or near copies of a smaller one, of 9 atoms, but a fresh r²SCAN+U+rVV10 run in that ended 0.8 meV per atom higher, with a gap of 0.71 eV on its own k-mesh. Such a difference can come from another state of the electrons, from a slight distortion that is lost, or from the k-mesh.", "A further r²SCAN+U+rVV10 start on the same structure and k-points, with the DFT code's light search for a lower state, ended at the same energy, as far as two builds can be compared. That search tries few states, and is no full test of this one's stability, so there may be a lower one, with other bands.", "The r²SCAN+U+rVV10 runs with spin–orbit coupling give no gap here, since they weren't set up from these bands."]}, "run_times": {"this_property": ["HSE06 single point with band energies (18 atoms, 18 k-points, bands at 7 k-points, spin-polarised): 2.1 min on 16 vCPUs (Intel Xeon).", "PBEsol+U single point, 2 runs (18 atoms, 8 k-points, spin-polarised): 27 to 42 s each on 16 vCPUs (Intel Xeon).", "PBEsol+U search for the lowest filling of the orbitals (18 atoms, 8 k-points, spin-polarised, light settings): 12 min on 16 vCPUs (Intel Xeon).", "HSE06 single point with band energies (18 atoms, 18 k-points, bands at 7 k-points, spin-polarised): 16 min on 16 vCPUs (Intel Xeon).", "Together these used 8.3 vCPU-hours."]}}